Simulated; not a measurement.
{"formula": "TiNi4Al3", "space_group": "P4/mmm", "property": "plasma frequency and Fermi velocity", "method": {"name": "r²SCAN", "program": "The DFT code and BoltzTraP2 26.3.1", "known_error": "In our tests on 28 metals, its plasma frequencies missed the measured ones by 13% in the median and were mostly too high, most of all in the magnets Fe and FeSn, at 1.7 and 2.6 times the measured."}, "notes": ["BoltzTraP2 interpolated the bands from 205 irreducible k-points. The sums over the Fermi surface are at 300 K, without spin–orbit coupling. The plasma frequency is Drude's, unscreened. All electrons are taken to have one mean free path λ, which isn't calculated. Correlations that make electrons heavier are left out."], "values": {"plasma_frequency_eV": 4.92, "rms_fermi_velocity_1e5_m_per_s": 4.62, "resistivity_times_mean_free_path_1e-16_ohm_m2": 9.6, "lowest_plasma_frequency_eV": 4.7, "highest_plasma_frequency_eV": 5.02, "resistivity_times_mean_free_path_along_best_axis_1e-16_ohm_m2": 9.48, "resistivity_times_mean_free_path_along_worst_axis_1e-16_ohm_m2": 9.87}, "structure": {"cell": {"a": 4.104, "c": 5.775}, "sites": [["Ti", "1a", 0, 0, 0], ["Ni", "4i", 0, 0.5, 0.2508], ["Al", "1b", 0, 0, 0.5], ["Al", "1c", 0.5, 0.5, 0], ["Al", "1d", 0.5, 0.5, 0.5]], "relaxed_in": "r²SCAN", "starting_structure": "a calculated one from the Alexandria database"}, "ground_state": {"method": "r²SCAN", "program": "dft", "energy_above_hull_meV_per_atom": 24, "magnetic_order": "none"}, "notes_on_the_results": {"notes": ["The plasma frequency is 5.02 eV in the ab plane and 4.70 along c, with a root mean square of 4.92. On their own k-mesh, these sums have 0.53 states per eV and atom at the Fermi level.", "The resistivity times λ is 9.48 × 10⁻¹⁶ Ω m² in the ab plane and 9.87 along c, with a harmonic mean of 9.60."]}, "run_times": {"this_property": ["r²SCAN single point with band energies, 2 runs (8 atoms, 490 k-points): 7 s (bands at 84 k-points) and 8 s (bands at 205 k-points) on 4 vCPUs (AMD EPYC).", "r²SCAN single point with band energies (8 atoms, 490 k-points, bands at 320 k-points): 11 s on 16 vCPUs (AMD EPYC).", "BoltzTraP2, band interpolation and Boltzmann transport, 2 runs (8 atoms, 6 bands): 5 s (84 irreducible k-points) and 6 s (205 irreducible k-points) on 4 vCPUs (AMD EPYC).", "Together these used 4.7 vCPU-minutes."]}}